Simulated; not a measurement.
{"formula": "CaCo(AsO4)F", "space_group": "C2/c", "property": "Bader charges", "method": {"name": "r²SCAN+U (U = 2.3 eV on Co), with Bader's analysis of the density", "program": "our DFT code", "known_error": "In our tests on over 100 crystals, our DFT code's and VASP's mean charges of an element differed by 0.01 e in the median, and by about 0.3 e at most, in perchlorates, where our DFT code's match a calculation with all the electrons."}, "notes": ["A Bader charge is not an oxidation state: in a salt it's usually smaller, and in an alloy it also counts how the atoms share the space.", "Our own script averages the atoms' charges, and gives any maximum of the density on a bond between two like atoms of a non-metal or metalloid to those atoms.", "The remaining notes are on the crystal's structure and ground state.", "In our tests on oxides, the gap in r²SCAN with a U missed measured ones by 0.5 eV on average, and was about as often too wide as too narrow.", "r²SCAN+U can choose the wrong magnetic order, or give one to a crystal that really has none."], "values": {"mean_charges_e": {"Ca": 1.67, "Co": 1.5, "As": 2.8, "O": -1.29, "F": -0.8}, "mean_basin_volumes_Å3": {"Ca": 12.1, "Co": 9.0, "As": 7.7, "O": 14.6, "F": 11.9}}, "structure": {"cell": {"a": 6.726, "b": 9.038, "c": 7.147, "beta": 114.42}, "sites": [["Ca", "4e", 0, 0.3366, 0.25], ["Co", "4a", 0, 0, 0], ["As", "4e", 0, 0.6808, 0.25], ["O", "8f", 0.116, 0.2157, 0.6241], ["O", "8f", 0.1771, 0.4367, 0.9254], ["F", "4e", 0, 0.0918, 0.25]], "relaxed_in": "r²SCAN+U (U = 2.3 eV on Co)", "starting_structure": "a calculated one from the Open Quantum Materials Database"}, "ground_state": {"method": "r²SCAN+U", "program": "our DFT code", "energy_above_hull_meV_per_atom": 0, "magnetic_order": "antiferromagnetic"}, "run_times": {"this_property": ["Our DFT code, r²SCAN+U single point with Bader charges (32 atoms, 96 k-points, spin-polarised): 56 s on 16 vCPUs (AMD EPYC)."]}}